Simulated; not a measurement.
{"material": "amorphous Sn₂₉In₂₈Zn₂₅Ga₁₈ oxide", "nominal_atomic_percent": {"Ga": 7.14, "In": 11.11, "O": 60.32, "Sn": 11.51, "Zn": 9.92}, "how_its_cells_were_made": "The learned potential PET-MAD-S 1.6 cooled 6 melts of about 99 atoms (starting temperature 3500 to 4100 K) at 78 to 90 K/ps, with its pressure corrected to DFT's, to 45% of their starting temperature, and then to 300 K in a few ps. VASP, in r²SCAN+rVV10 without spin, then relaxed each glass's atoms and volume at 0 K. Springs kept the hot anions from pairing. So fast a quench leaves more disorder than a real glass has, and the composition may really crystallise or unmix.", "cell": "Number 5 of 6. One cell's values scatter about the glass's.", "atoms_in_the_cell": {"Ga": 7, "In": 11, "O": 58, "Sn": 11, "Zn": 9}, "structure": {"method": "A learned potential's quench, last relaxed in r²SCAN+rVV10 by our DFT code.", "cubic_cell_side_angstrom": 10.588, "positions_angstrom": {"Ga": [[4.81, 6.92, 9.83], [10.38, 3.38, 4.66], [2.46, 1.94, 5.3], [7.05, 6.82, 1.67], [0.82, 5.72, 3.07], [7.18, 8.64, 4.04], [8.67, 1.48, 8.83]], "In": [[5.22, 10.28, 2.32], [6.99, 4.66, 9.63], [0.4, 3.84, 8.21], [2.42, 5.34, 0.44], [2.1, 7.04, 7.87], [2.25, 8.8, 0.02], [9.94, 3.92, 0.83], [8.18, 1.33, 2.71], [5.6, 2.99, 5.18], [1.97, 10.24, 2.92], [2.82, 5.38, 5.09]], "O": [[9.98, 3.68, 6.42], [5.82, 8.65, 9.94], [6.87, 0.58, 9.0], [5.77, 9.99, 4.36], [4.69, 1.71, 1.62], [2.8, 5.95, 3.09], [3.57, 8.2, 8.9], [8.21, 3.3, 8.56], [4.1, 0.62, 9.42], [1.67, 3.4, 4.48], [3.98, 7.08, 6.07], [3.43, 9.56, 1.57], [8.28, 9.88, 2.91], [10.28, 2.41, 9.66], [3.56, 10.13, 7.0], [1.28, 4.19, 1.84], [0.85, 6.27, 4.85], [3.65, 2.23, 6.65], [0.9, 8.51, 6.89], [9.61, 1.68, 4.44], [1.25, 0.96, 6.27], [4.53, 4.55, 6.28], [5.87, 8.09, 2.56], [3.09, 1.2, 3.78], [9.55, 0.44, 7.54], [3.91, 4.0, 1.08], [5.96, 6.0, 0.36], [1.36, 10.49, 9.39], [6.74, 2.56, 3.4], [2.91, 8.73, 4.09], [6.7, 5.36, 2.79], [9.18, 0.15, 10.16], [8.62, 5.39, 0.28], [6.04, 9.16, 6.95], [9.75, 4.59, 3.42], [4.29, 3.67, 3.69], [8.39, 8.04, 0.82], [6.86, 3.1, 0.58], [0.24, 9.55, 4.08], [0.8, 7.74, 9.52], [3.41, 7.12, 0.68], [6.13, 6.2, 8.32], [8.63, 8.43, 8.71], [6.72, 0.24, 0.97], [6.85, 1.92, 6.33], [8.36, 9.58, 5.54], [7.08, 7.32, 5.48], [0.51, 9.68, 1.34], [9.73, 2.02, 1.62], [2.19, 2.73, 8.77], [8.42, 7.31, 3.32], [5.28, 3.26, 9.03], [1.99, 5.0, 7.14], [0.59, 5.04, 9.92], [3.51, 5.59, 9.15], [7.06, 4.68, 5.62], [0.29, 7.0, 1.82], [1.84, 1.38, 1.47]], "Sn": [[9.72, 8.56, 2.4], [5.78, 6.16, 6.39], [0.29, 0.92, 0.32], [2.49, 0.89, 8.0], [5.71, 3.79, 2.11], [2.89, 2.8, 2.38], [7.63, 9.48, 10.19], [5.63, 1.68, 10.33], [4.92, 9.66, 8.44], [10.03, 0.13, 5.63], [3.68, 3.91, 8.02]], "Zn": [[8.09, 3.37, 6.66], [4.25, 9.04, 5.46], [6.76, 0.13, 5.98], [7.86, 8.32, 7.01], [9.95, 6.76, 10.38], [10.43, 9.24, 8.42], [8.13, 5.5, 4.15], [3.83, 7.55, 2.61], [1.31, 8.11, 5.06]]}}, "density": {"method": "The volume that VASP's r²SCAN+rVV10 gave after the learned potential's quench.", "known_error": "It was 4% from the measured density (root mean square) in 45 oxide glasses and dense films.", "g_per_cm3": 6.4}, "thermal_conductivity": {"method": "Calculated by the harmonic theory of Allen and Feldman, in r²SCAN+rVV10 without spin, by our plane-wave PAW DFT code. That relaxed the cell's atoms again at its volume, to 0.003 eV/Å, and found its force constants by perturbation theory, at 500 eV and Γ. They were interpolated to 4×4×4 wavevectors, with the long-ranged forces of the Born charges. A mode's diffusivity sums its couplings to the others by the heat flux, and we gave that sum's delta function a Gaussian's standard deviation of 1.1 meV, which is four spacings of the lower half of the modes. The modes have Bose–Einstein statistics, and the structure is frozen at every temperature. Anharmonicity, the long free paths of sound waves, any electrons' heat and a film's interfaces are left out.", "known_error": "It usually reads low, and it failed its check on films. For about 55 bulk oxide glasses at room temperature, it gave a median 0.8 of the measured value, and 0.65 to 1.1 for eight in ten. About a quarter of those were measured as diffusivities, which we multiplied by our own heat capacities. For 19 oxide and nitride films the median was 0.8 too, but that range was 0.5 to 1.6, and it predicted the changes between one laboratory's films no better than assuming none. In–Zn and In–Ga–Zn oxides read 0.45 to 0.75, and no oxide of Hf or Zr could be checked. Other temperatures are nearly unchecked, and the cold values can be much lower still, as Si₃N₄'s was at 100 K.", "at_300_k_w_per_m_k": 0.822, "along_x_y_and_z_at_300_k_w_per_m_k": [0.802, 0.844, 0.818], "by_temperature_w_per_m_k": {"100 K": 0.446, "150 K": 0.596, "200 K": 0.7, "250 K": 0.772, "300 K": 0.822, "400 K": 0.882, "500 K": 0.914, "600 K": 0.933}}, "dielectric_response": {"method": "Perturbation theory in r²SCAN+rVV10 by our DFT code, on a shifted 2×2×2 mesh, with the ions' part from the harmonic modes at Γ. One soft mode can dominate that part in a cell.", "known_error": "These weren't themselves checked against measurements. In 356 oxide cells both constants were a median 2% above those of a method in VASP, whose static constant erred by about 25% against measured oxides. That one was 1.6 to 1.8 times too high for five of nine films with much La or Zr, and only 0.4 to 0.6 of the four highest measured constants, those of Nb₂O₅, SrTa₂O₆, LaLuO₃ and a bismuth borate.", "electronic_dielectric_constant": 4.3, "static_dielectric_constant": 16.6, "mean_born_charges_e": {"Ga": 3.09, "In": 3.3, "O": -2.1, "Sn": 4.06, "Zn": 2.16}}, "run_times": ["r²SCAN+rVV10 relaxation, perturbation theory with a field and Allen–Feldman sums in our DFT code (96 atoms): 552 s on 16 vCPUs (AMD EPYC)."]}